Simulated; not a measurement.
{"material": "amorphous SiO₂/largely crystalline HfO₂ with an oxide layer of 50% Ba and 50% In", "family": "dipole layers between amorphous silica and largely crystalline hafnia", "design": {"dopant": "In", "codopant": "Ba", "share": 50}, "added_cations_1e14_per_cm2": {"Ba": 3.63, "In": 3.63}, "method": "Learned potentials made this structure. NEP89 quenched the two films, and PET-MAD relaxed them, and then, with every mass set to 25 u, melted the middle of the stack at 5000 K, held it at 3200 K for 4.5 ps, cooled it to 1400 K in 9 ps and then to 100 K, and relaxed it. r²SCAN at 500 eV (PAW, Γ point, dipole correction) then relaxed it for up to 12 steps, towards 0.12 eV/Å. Atoms tagged 0 stayed where the potentials put them, and those tagged 2 moved as one body. The undoped stacks' and crystalline oxides' values were calculated beforehand in the DFT code, with the same PAW files. A threshold shift is the vacuum step of a blank, which is the same stack with a layer of HfO₂, less this stack's.", "check_against_measurements": "This method missed its check: for six elements, differences between mean shifts were 0.32 V off, where 0.25 was allowed and predicting no change gives 0.44. That supports a large change's direction, and not its size. The other quantities are unchecked. No measured shift was compared for Ba. No measured shift was compared for In.", "limits": "There is no silicon channel, gate metal or fixed charge, and the layer was put at the interface by hand. The potentials have no explicit long-range electrostatics. PET-MAD's energies favour large dipoles more than r²SCAN's do, so it probably exaggerates differences between layers. The slab's free faces can set its gap. The melt's height is fixed by an assumed volume for each oxide, which the added thickness mostly repeats.", "note": "This is one small glass. Its step scatters from glass to glass by 0.6 to 1.2 V, depending on the layer, so only the mean of many is a prediction. A state's shares are as the DFT code divides it among the atoms, and another division would give other shares.", "zero_of_the_shifts": "The blank only adds HfO₂ to HfO₂, which should shift nothing, yet its vacuum step lies 0.26 ± 0.05 V from that of the stack with no layer, for an unknown cause. So the zero of these shifts is unsure by about that much, and those from the blank were mostly more negative than the measured ones.", "threshold_shift_of_all_cells_V": {"mean": -0.942, "standard_error": 0.076, "cells": 127, "mean_from_the_stack_with_no_layer": -0.672}, "r2SCAN": {"vacuum_step_hafnia_less_silica_eV": -0.453, "slab_gap_eV": 2.906, "highest_filled_state_shares": {"Si": 0.0, "O": 0.95, "Hf": 0.04, "Ba": 0.01, "In": 0.0}, "lowest_empty_state_shares": {"Si": 0.03, "O": 0.58, "Hf": 0.04, "Ba": 0.04, "In": 0.31}, "threshold_shift_V": -1.388, "largest_force_left_eV_per_angstrom": 0.09, "dopants": {"Ba": {"effective_coordination_number": 4.49, "oxygen_bond_angstrom": 2.634, "share_of_its_oxygens_on_Si": 0.31, "share_of_its_oxygens_on_Hf": 0.56}, "In": {"effective_coordination_number": 4.72, "oxygen_bond_angstrom": 2.118, "share_of_its_oxygens_on_Si": 0.12, "share_of_its_oxygens_on_Hf": 0.75}}, "Si_O_Si_bridges": 47, "oxygens_on_one_Si": 3, "O_O_bonds": 0}, "structure_from_the_learned_potentials": {"cell_angstrom": [10.5, 10.5, 30.0], "elements": "Si O O O O Si Si O O O Si O Si O O Si Si O Si Si O O O O O O O Si O O Si O O O O O O O Si O Si Si O O Si O Si O O O O Si O O O O Si O O O Si O O Si O O Si O O Si Si Si O O O O Hf O O Hf Hf O O O O O Hf O O O O O Hf O O O Hf O O O O O O Hf O O Hf Hf Hf O O O O O Hf O O Hf Hf Hf O O Hf O O Hf O O O O Hf Hf O O Hf O Hf O Hf Hf O Hf Hf O O O Ba O O O O O O Ba Ba In O Ba In O In In", "tags": "111110100100100011010101010011010011110010011010100100100001111001011011112111211211121112121122212211112122121221111112222221212122112222122222111111111111111111", "positions_angstrom": [[8.57, 1.51, 12.899], [6.668, 6.971, 14.672], [2.337, 8.546, 11.62], [8.992, 6.011, 15.429], [9.269, 2.957, 13.113], [1.683, 9.349, 6.191], [9.222, 6.748, 9.902], [3.358, 4.165, 8.787], [4.925, 0.256, 5.948], [8.629, 8.047, 10.662], [9.61, 0.079, 6.375], [5.833, 0.377, 8.415], [2.947, 2.008, 11.816], [0.012, 7.313, 9.067], [5.95, 8.423, 5.619], [5.747, 9.278, 8.685], [7.899, 2.254, 10.293], [2.189, 3.347, 12.332], [7.364, 8.308, 6.463], [5.74, 1.453, 12.116], [2.105, 6.207, 8.034], [0.231, 4.838, 12.831], [8.967, 1.576, 6.197], [8.669, 1.161, 11.27], [4.511, 8.769, 7.74], [5.649, 8.856, 10.198], [7.072, 8.589, 8.047], [4.584, 9.181, 6.146], [7.276, 9.116, 12.391], [2.074, 0.661, 12.176], [1.116, 0.447, 8.496], [4.387, 2.216, 12.608], [8.209, 4.13, 6.887], [3.106, 8.949, 5.468], [8.021, 5.222, 13.148], [3.725, 5.183, 16.563], [6.308, 1.925, 10.666], [5.166, 10.42, 12.226], [8.014, 2.541, 7.119], [8.266, 6.064, 8.788], [8.118, 6.517, 14.162], [0.682, 6.831, 7.663], [0.907, 7.991, 6.584], [10.385, 9.392, 12.022], [5.78, 8.985, 11.778], [1.533, 2.036, 8.481], [8.89, 8.66, 12.143], [8.243, 2.182, 8.691], [1.546, 5.01, 10.423], [2.145, 10.183, 7.503], [6.48, 2.259, 6.712], [1.348, 9.84, 11.469], [10.131, 0.107, 7.933], [10.202, 5.732, 7.007], [6.917, 1.682, 13.222], [7.892, 6.78, 6.294], [8.597, 5.654, 7.238], [3.987, 2.076, 7.521], [8.492, 9.428, 6.056], [9.518, 5.714, 11.059], [1.624, 4.852, 12.032], [3.593, 6.557, 10.216], [8.277, 3.68, 10.926], [5.31, 1.259, 7.153], [0.48, 10.253, 5.497], [3.351, 2.011, 10.24], [3.064, 2.584, 8.719], [1.23, 10.283, 9.94], [4.754, 7.811, 12.325], [2.675, 5.5, 9.354], [3.332, 7.265, 11.671], [9.123, 4.484, 12.147], [1.96, 8.299, 18.848], [5.359, 0.301, 18.936], [1.972, 9.359, 22.718], [7.306, 0.267, 20.848], [8.126, 1.682, 17.428], [3.87, 2.741, 20.022], [8.97, 9.359, 22.717], [3.803, 9.42, 19.084], [2.066, 6.872, 20.453], [3.722, 9.033, 24.531], [3.699, 9.606, 16.939], [7.245, 5.426, 20.862], [0.236, 0.243, 20.823], [1.967, 1.386, 22.517], [0.337, 4.413, 19.024], [0.381, 5.438, 17.225], [5.428, 5.142, 18.901], [5.471, 4.108, 22.717], [9.244, 0.534, 18.801], [8.972, 4.111, 22.72], [5.385, 6.731, 20.351], [7.309, 10.383, 17.087], [3.72, 1.34, 24.471], [0.22, 6.592, 24.482], [3.722, 10.472, 23.0], [9.132, 3.126, 18.763], [7.221, 6.591, 24.476], [1.972, 4.111, 22.715], [0.184, 8.05, 20.596], [6.951, 3.318, 17.271], [3.764, 8.044, 20.619], [5.427, 1.514, 20.466], [0.224, 3.781, 24.53], [7.143, 7.93, 20.567], [5.47, 7.887, 24.107], [0.22, 10.474, 23.001], [7.295, 4.339, 19.032], [7.22, 3.781, 24.532], [0.195, 5.519, 20.762], [0.22, 9.035, 24.53], [8.968, 1.387, 22.52], [7.1, 2.676, 20.154], [3.624, 4.138, 18.25], [1.962, 0.36, 18.783], [0.329, 2.813, 20.622], [9.112, 1.701, 20.445], [8.899, 6.963, 20.451], [8.97, 7.887, 24.108], [8.972, 6.638, 22.523], [3.722, 6.591, 24.479], [5.47, 2.636, 24.106], [5.468, 1.386, 22.52], [0.22, 1.341, 24.473], [2.043, 1.748, 20.297], [7.219, 9.032, 24.531], [3.734, 5.576, 20.977], [5.468, 6.634, 22.523], [0.1, 8.916, 16.685], [8.971, 2.636, 24.106], [1.97, 7.888, 24.111], [3.642, 0.265, 20.856], [5.351, 8.092, 18.671], [0.221, 5.226, 23.008], [5.472, 9.358, 22.715], [3.722, 5.225, 23.006], [7.222, 1.34, 24.478], [0.255, 9.481, 19.154], [7.221, 5.223, 23.005], [1.97, 6.638, 22.526], [1.971, 2.636, 24.103], [7.222, 10.474, 23.004], [3.721, 3.782, 24.531], [1.495, 1.176, 15.384], [9.069, 0.253, 13.766], [0.414, 3.683, 15.247], [9.326, 1.835, 15.992], [9.044, 7.672, 13.416], [1.763, 3.047, 18.492], [8.779, 5.736, 18.785], [2.201, 5.539, 18.965], [2.641, 6.055, 12.583], [2.396, 7.225, 16.557], [5.887, 9.292, 15.379], [10.299, 0.04, 15.426], [8.998, 8.328, 18.726], [5.596, 4.222, 15.242], [7.098, 9.448, 19.06], [4.088, 2.599, 16.996], [9.514, 7.026, 17.104], [2.837, 1.022, 16.883]]}, "structure_after_r2SCAN": {"cell_angstrom": [10.5, 10.5, 30.0], "elements": "Si O O O O Si Si O O O Si O Si O O Si Si O Si Si O O O O O O O Si O O Si O O O O O O O Si O Si Si O O Si O Si O O O O Si O O O O Si O O O Si O O Si O O Si O O Si Si Si O O O O Hf O O Hf Hf O O O O O Hf O O O O O Hf O O O Hf O O O O O O Hf O O Hf Hf Hf O O O O O Hf O O Hf Hf Hf O O Hf O O Hf O O O O Hf Hf O O Hf O Hf O Hf Hf O Hf Hf O O O Ba O O O O O O Ba Ba In O Ba In O In In", "tags": "111110100100100011010101010011010011110010011010100100100001111001011011112111211211121112121122212211112122121221111112222221212122112222122222111111111111111111", "positions_angstrom": [[8.63, 1.52, 12.87], [6.767, 7.005, 14.596], [2.389, 8.548, 11.595], [9.086, 6.056, 15.416], [9.345, 2.961, 13.052], [1.683, 9.349, 6.191], [9.221, 6.757, 9.9], [3.358, 4.165, 8.787], [4.925, 0.256, 5.948], [8.656, 8.077, 10.64], [9.61, 0.079, 6.375], [5.833, 0.377, 8.415], [2.985, 2.006, 11.808], [0.012, 7.313, 9.067], [5.95, 8.423, 5.619], [5.747, 9.278, 8.685], [7.912, 2.262, 10.29], [2.225, 3.354, 12.301], [7.364, 8.308, 6.463], [5.78, 1.444, 12.117], [2.105, 6.207, 8.034], [0.27, 4.868, 12.794], [8.967, 1.576, 6.197], [8.697, 1.162, 11.24], [4.511, 8.769, 7.74], [5.669, 8.869, 10.203], [7.072, 8.589, 8.047], [4.584, 9.181, 6.146], [7.324, 9.116, 12.383], [2.114, 0.657, 12.166], [1.116, 0.447, 8.496], [4.427, 2.217, 12.583], [8.209, 4.13, 6.887], [3.106, 8.949, 5.468], [8.082, 5.215, 13.156], [4.113, 5.329, 16.374], [6.328, 1.924, 10.663], [5.214, 10.413, 12.235], [8.014, 2.541, 7.119], [8.266, 6.064, 8.788], [8.217, 6.535, 14.142], [0.682, 6.831, 7.663], [0.907, 7.991, 6.584], [10.439, 9.398, 12.005], [5.82, 8.976, 11.787], [1.533, 2.036, 8.481], [8.94, 8.676, 12.126], [8.243, 2.182, 8.691], [1.538, 5.018, 10.402], [2.145, 10.183, 7.503], [6.48, 2.259, 6.712], [1.396, 9.84, 11.453], [10.131, 0.107, 7.933], [10.202, 5.732, 7.007], [6.974, 1.698, 13.206], [7.892, 6.78, 6.294], [8.597, 5.654, 7.238], [3.987, 2.076, 7.521], [8.492, 9.428, 6.056], [9.522, 5.722, 11.047], [1.657, 4.856, 12.004], [3.615, 6.554, 10.19], [8.289, 3.689, 10.912], [5.31, 1.259, 7.153], [0.48, 10.253, 5.497], [3.369, 1.998, 10.227], [3.064, 2.584, 8.719], [1.259, 10.28, 9.928], [4.79, 7.793, 12.306], [2.675, 5.5, 9.354], [3.374, 7.261, 11.648], [9.158, 4.482, 12.134], [2.391, 8.467, 18.647], [5.811, 0.487, 18.714], [2.431, 9.55, 22.503], [7.758, 0.451, 20.635], [8.489, 1.819, 17.277], [4.31, 2.913, 19.802], [9.43, 9.55, 22.502], [4.241, 9.603, 18.876], [2.512, 7.048, 20.242], [4.181, 9.224, 24.316], [4.071, 9.78, 16.752], [7.698, 5.594, 20.642], [0.696, 0.439, 20.618], [2.427, 1.577, 22.302], [0.767, 4.595, 18.818], [0.798, 5.612, 16.981], [5.862, 5.32, 18.687], [5.93, 4.298, 22.502], [9.699, 0.709, 18.603], [9.431, 4.302, 22.505], [5.828, 6.9, 20.134], [7.786, 10.48, 16.91], [4.18, 1.531, 24.256], [0.679, 6.783, 24.266], [4.182, 10.663, 22.785], [9.566, 3.3, 18.528], [7.68, 6.782, 24.261], [2.431, 4.302, 22.5], [0.626, 8.239, 20.424], [7.314, 3.443, 17.098], [4.214, 8.22, 20.394], [5.871, 1.697, 20.252], [0.683, 3.972, 24.315], [7.582, 8.099, 20.377], [5.93, 8.078, 23.892], [0.679, 10.665, 22.786], [7.727, 4.52, 18.804], [7.679, 3.972, 24.317], [0.64, 5.704, 20.55], [0.679, 9.226, 24.315], [9.428, 1.578, 22.305], [7.551, 2.852, 19.929], [4.039, 4.299, 18.045], [2.392, 0.532, 18.592], [0.77, 3.01, 20.405], [9.56, 1.892, 20.236], [9.342, 7.134, 20.255], [9.43, 8.078, 23.892], [9.431, 6.829, 22.308], [4.182, 6.782, 24.264], [5.93, 2.826, 23.891], [5.928, 1.577, 22.305], [0.68, 1.532, 24.258], [2.48, 1.926, 20.1], [7.678, 9.223, 24.316], [4.184, 5.753, 20.751], [5.928, 6.825, 22.308], [0.47, 8.999, 16.442], [9.43, 2.827, 23.891], [2.429, 8.079, 23.896], [4.099, 0.445, 20.638], [5.8, 8.277, 18.442], [0.681, 5.417, 22.793], [5.931, 9.548, 22.5], [4.181, 5.416, 22.79], [7.681, 1.531, 24.262], [0.691, 9.644, 18.98], [7.681, 5.414, 22.79], [2.429, 6.829, 22.311], [2.43, 2.827, 23.888], [7.682, 10.665, 22.788], [4.18, 3.973, 24.316], [1.769, 1.258, 15.215], [9.133, 0.261, 13.727], [0.712, 3.765, 15.167], [9.618, 1.956, 15.791], [9.141, 7.674, 13.376], [2.177, 3.212, 18.268], [9.237, 5.898, 18.588], [2.62, 5.7, 18.756], [2.68, 6.052, 12.55], [2.797, 7.374, 16.336], [6.232, 9.386, 15.36], [10.547, 0.142, 15.274], [9.446, 8.493, 18.551], [5.918, 4.251, 15.048], [7.548, 9.61, 18.884], [4.453, 2.733, 16.778], [9.896, 7.169, 16.905], [3.17, 1.179, 16.675]]}, "run_times": ["melt and quench of 2 cells with the learned potential PET-MAD, 64 runs (162 atoms): 2,210 to 11,181 s each on 4 vCPUs (AMD EPYC, Intel Xeon).", "r²SCAN relaxation, 127 runs (162 atoms): 112 to 1,257 s each on 16 vCPUs (AMD EPYC, Intel Xeon).", "HSE06 single point, 4 runs (162 atoms): 539 to 985 s each on 16 vCPUs (AMD EPYC, Intel Xeon)."]}